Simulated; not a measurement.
{"formula": "La5Ir2Zn5", "space_group": "C2/m", "property": "electric field gradients and quadrupole couplings", "method": {"name": "r²SCAN", "program": "dft", "known_error": "These runs use's own PAW data, which differ from the ground state's."}, "notes": ["The gradients are for atoms at rest. Vzz is the tensor's principal value of largest size. A coupling is the size of eQVzz/h, for the isotope's tabulated quadrupole moment Q (Stone, IAEA, INDC(NDS)-0833, 2021). A site's number counts its element's sites in the structure's order.", "Spin–orbit coupling is left out, which can move the gradients at and beside Ir. In our tests it moved some heavy elements' by next to nothing, and Bi's in Bi₂Se₃ by over half."], "values": {"sites": {"La1": {"Vzz_1e21_V_per_m2": 9.05, "asymmetry": 0.73, "isotope": "139La", "quadrupole_coupling_size_MHz": 45.1, "highest_NQR_line_MHz": 9.12}, "La2": {"Vzz_1e21_V_per_m2": 13.2, "asymmetry": 0.29, "isotope": "139La", "quadrupole_coupling_size_MHz": 65.6, "highest_NQR_line_MHz": 13.9}, "La3": {"Vzz_1e21_V_per_m2": 10.5, "asymmetry": 0.42, "isotope": "139La", "quadrupole_coupling_size_MHz": 52.5, "highest_NQR_line_MHz": 11.0}, "Ir": {"Vzz_1e21_V_per_m2": 31.4, "asymmetry": 0.18, "Vzz_axis": "at 85° to its shortest bond (to Zn)", "isotope": "191Ir", "quadrupole_coupling_size_MHz": 620, "highest_NQR_line_MHz": 311}, "Zn1": {"Vzz_1e21_V_per_m2": -4.11, "asymmetry": 0.22, "isotope": "67Zn", "quadrupole_coupling_size_MHz": 12.1, "highest_NQR_line_MHz": 3.6}, "Zn2": {"Vzz_1e21_V_per_m2": 9.4, "asymmetry": 0.34, "isotope": "67Zn", "quadrupole_coupling_size_MHz": 27.7, "highest_NQR_line_MHz": 8.13}, "Zn3": {"Vzz_1e21_V_per_m2": -6.93, "asymmetry": 0.46, "isotope": "67Zn", "quadrupole_coupling_size_MHz": 20.5, "highest_NQR_line_MHz": 5.91}}}, "structure": {"cell": {"a": 15.985, "b": 4.397, "c": 11.428, "beta": 131.94}, "sites": [["La", "2a", 0, 0, 0], ["La", "4i", 0.2957, 0, 0.4132], ["La", "4i", 0.3839, 0, 0.19], ["Ir", "4i", 0.3917, 0, 0.7341], ["Zn", "2c", 0, 0, 0.5], ["Zn", "4i", 0.0593, 0, 0.3269], ["Zn", "4i", 0.2895, 0, 0.8424]], "relaxed_in": "r²SCAN", "starting_structure": "a calculated one from the Alexandria database"}, "ground_state": {"method": "r²SCAN", "program": "dft", "energy_above_hull_meV_per_atom": 61, "magnetic_order": "none"}, "notes_on_the_results": {"notes": ["By Löwdin's projections in the DFT code, Ir's d orbitals hold 8.24 electrons, and dxy + dx²−y² − (dxz + dyz)/2 − dz² is +0.04, with z along the axis of Vzz. These counts move charge from anions to cations, so they compare only between sites with like neighbours, and to about 0.03 electron. A positive imbalance makes Vzz more positive, but uneven p orbitals, which aren't counted, often outweigh it.", "The gradient at Ir is less sure than the known error says.", "At La1, La2, La3, Zn1, Zn2 and Zn3, a coarser mesh of k-points may change the gradient by up to a quarter, or by 0.04 × 10²¹ V/m² where it is small."]}, "run_times": {"this_property": ["r²SCAN single point with electric field gradients (12 atoms, 648 k-points): 2.2 min on 4 vCPUs (Intel Xeon).", "r²SCAN single point with electric field gradients on a coarser k-mesh as a check (12 atoms, 375 k-points): 2.4 min on 4 vCPUs (Intel Xeon).", "r²SCAN single point (12 atoms, 375 k-points): 23 s on 16 vCPUs (AMD EPYC).", "Together these used 25 vCPU-minutes."]}}